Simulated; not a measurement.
{"formula": "CoHfF6", "space_group": "C2/m", "property": "band gap", "method": {"name": "HSE06, without phonons or spin–orbit coupling, but for the values that name the coupling", "program": "dft", "known_error": "In our tests on 44 magnetic insulators of 3d metals, HSE06 missed the measured gap, mostly an edge of absorption, by 0.7 eV on average, and was usually too wide."}, "notes": ["Whether the gap is direct is judged in the zone of the magnetic cell, which is twice as large as the crystal's primitive cell and folds its bands.", "Excitations within a partly filled d shell can absorb light far below this gap.", "That is with the moments along c, and is only an estimate, since a magnet's band edges may be other states in the two methods.", "The remaining notes are on the crystal's structure and ground state.", "r²SCAN+U+rVV10 can choose the wrong magnetic order, or give one to a crystal that really has none."], "values": {"band_gap_eV": 5.21, "gap_type": "direct", "least_direct_gap_eV": 5.21, "band_gap_with_spin_orbit_eV": 5.2, "sizes_of_the_largest_moments_within_atomic_spheres_μB": {"Co": 2.65}}, "structure": {"cell": {"a": 5.103, "b": 8.205, "c": 5.103, "beta": 102.79}, "sites": [["Co", "2a", 0, 0, 0], ["Hf", "2d", 0, 0.5, 0.5], ["F", "4i", 0.254, 0, 0.7545], ["F", "8j", 0.2464, 0.3435, 0.7401]], "relaxed_in": "r²SCAN+U+rVV10 (U = 2.3 eV on Co)", "starting_structure": "a calculated one from the Alexandria database"}, "ground_state": {"method": "r²SCAN+U+rVV10", "program": "dft", "energy_above_hull_meV_per_atom": 100, "band_gap_eV": 4.05, "band_gap_with_spin_orbit_eV": 4.05, "magnetic_order": "antiferromagnetic"}, "notes_on_the_results": {"notes": ["The gap with spin–orbit coupling is HSE06's, less the 0.01 eV that the coupling takes from the gap in r²SCAN+U+rVV10 on this structure.", "The remaining notes are on the crystal's structure and ground state.", "Another structure of this formula, one built by analogy with a form of CoZrF₆, in space group R-3, lies 64 meV per atom below the crystal."]}, "run_times": {"this_property": ["HSE06 single point with band energies (16 atoms, 30 k-points, bands at 5 k-points, spin-polarised): 40 s on 16 vCPUs (Intel Xeon)."]}}